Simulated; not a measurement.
{"fragment": "CH2N", "formula": "CH2N", "face": "tetragonal MoSi₂(110)", "about": "Part of a network of reactions for the thermal atomic layer deposition of MoSi2 on itself. The slab was cut from the crystal at rev-vdW-DF2's lattice (a = 3.215, c = 7.867 Å), and is 6.8 Å thick, with its lowest 50% of atoms held and Mo and Si outermost. In rev-vdW-DF2 its surface energy is 8% above that of the lowest face that was tried, (112), at chemical potentials midway between those of the film's equilibria with its two neighbouring solids. In rev-vdW-DF2's tests of this slab with Cl, CO and an adatom, a finer k-mesh than the energies' moved an energy of adsorption by up to 0.005 eV (0.2%), a wider cell (where the site was the same) by 0.007 eV (0.3%), and more held layers by 0.04 eV (2.1%), where the percentages are of those energies' mean size. The film is taken to be this form of the crystal, though it may grow in another, or be amorphous.", "method": "Plane-wave PAW DFT. rev-vdW-DF2 made the structures and vibrations, from starts that learned potentials proposed, and r²SCAN+rVV10, optB88-vdW and RPBE are single points on those structures. optB88-vdW is close kin to rev-vdW-DF2, so their agreement shows little, and RPBE has no dispersion, so it binds large fragments too weakly. A star marks what is adsorbed. Each fragment is alone in its cell on a clean face, where a film that grows is crowded and rough. Energies are electronic, with no zero-point energy unless they say so. The slab is Mo28Si56, with its lowest 42 atoms held, in a cell of 1.25 nm² by 22.5 Å, with a dipole correction. Its k-mesh is 2×2 shifted for structures and 3×3 for energies, which are extrapolated from a Gaussian smearing of 0.2 eV. Each energy had a search for lower electronic states. rev-vdW-DF2's also tested for a magnet, and the other methods have spin only where it found one. Free molecules and solids were relaxed in rev-vdW-DF2 too, in cells and meshes of their own, and each method has one cutoff for them and the slab. Atoms count as bonded within 1.22 times the sum of their covalent radii plus 0.1 Å, and hollows of different stacking aren't told apart. Wavenumbers are with the slab held still, so by the reduced mass the stretch of a bond to one of its atoms is too low, by up to about half where that atom is much the lighter.", "search": "The learned potential PET-MAD relaxed 40 starts, which were made by docking it at random sites. It then tried 16 changes to the lowest. Another learned potential relaxed 96 more starts. DFT relaxed 2 of the proposed structures.", "known_errors": ["Against 9 binding energies of H, O and small molecules on Ru, Rh and Ir, derived from measurements, the mean absolute error was 0.33 eV (29% of the mean size) in rev-vdW-DF2, 0.49 (43%) in r²SCAN+rVV10, 0.33 (29%) in optB88-vdW and 0.29 (25%) in RPBE. In rev-vdW-DF2, all of them were too strong. RPBE's error is mostly that of NH₃ and two alkanes, which it binds too weakly or not at all. In rev-vdW-DF2, 7 differences between them of over 0.2 eV (0.61 on average) were 25% off, and 100% had the right sign. So rev-vdW-DF2 missed our pass mark (0.2 eV and 25%, with differences under 50% off and 85% right in sign). Trends between faces are barely tested. No measured case had a halogen, a precursor or a large ligand, or was on Mo or a compound.", "A random 75 early fragments were searched again, about three times as hard and from another seed. In rev-vdW-DF2 that found a state over 0.1 eV lower (3% of a mean formation energy) in 6 of them, by at most 0.8 eV. The larger ones among them had had about 50 to 65 starts on PET-MAD, where later ones have 112."], "formation_energy_eV": {"reaction": "CH4(g) + NH3(g) → CH2N* + 2.5 H2(g)", "rev-vdW-DF2": 0.44, "r²SCAN+rVV10": 0.64, "optB88-vdW": 0.41, "RPBE": 1.28, "range": "0.87 eV, 126% of their mean size (0.23 eV without RPBE)", "signs": "agree"}, "in_rev-vdW-DF2": {"bonded": "C to 1 Mo; N to 1 Mo and 2 Si", "bonds_to_the_slab_Å": {"C1–Mo(s)": [2.28], "N4–Si(s)": [1.86, 1.86], "N4–Mo(s)": [2.22]}, "own_bonds_Å": {"C1–H2": 1.09, "C1–H3": 1.09, "C1–N4": 1.4}, "bader_charge_e": -1.5, "bader_charges_e": {"C1": 0.17, "H2": 0.04, "H3": 0.04, "N4": -1.75}, "work_function_eV": {"clean": 4.45, "with_it": 4.31}, "d_band_centre_of_the_bonded_atoms_when_clean_eV": -0.11, "largest_move_of_a_slab_atom_Å": 0.12, "wavenumbers_cm-1": "188 263 431 465 492 631 847 1110 1139 1417 2991 3079", "poses_and_their_eV_above_it_on_the_structures_mesh": [["C to 1 Mo; N to 1 Mo and 2 Si", 0.0], ["C to 1 Mo; N to 1 Mo and 2 Si", 0.29]], "structure_Å": "C1 0.00 0.00 2.06; H2 0.93 -0.04 2.63; H3 -0.89 0.31 2.62; N4 -0.20 -1.04 1.14; Mo(s) 0.16 0.77 -0.08; Si(s) 1.05 -1.81 -0.01; Si(s) -1.63 -1.31 -0.01"}, "run_times": ["a search for a fragment's poses with the learned potential PET-MAD (88 atoms): 191 s on 16 vCPUs (Intel Xeon).", "relaxations with a learned potential, and not DFT (88 atoms): 13 s on one shared H100.", "rev-vdW-DF2 relaxation of a slab, 3 runs (84 to 88 atoms): 23 to 157 s each on 16 vCPUs (AMD EPYC, Intel Xeon).", "rev-vdW-DF2 single point on a slab, with a search for lower electronic states, 3 runs (84 to 88 atoms): 35 to 748 s each on 16 vCPUs (AMD EPYC, Intel Xeon).", "r²SCAN+rVV10 single point on a slab, with a search for lower electronic states, 2 runs (84 to 88 atoms): 163 to 251 s each on 16 vCPUs (AMD EPYC, Intel Xeon).", "optB88-vdW single point on a slab, with a search for lower electronic states, 2 runs (84 to 88 atoms): 63 to 81 s each on 16 vCPUs (Intel Xeon).", "RPBE single point on a slab, with a search for lower electronic states, 2 runs (84 to 88 atoms): 34 to 101 s each on 16 vCPUs (AMD EPYC, Intel Xeon).", "rev-vdW-DF2 force constants of an adsorbate by finite differences in the DFT code (88 atoms): 442 s on 16 vCPUs (Intel Xeon)."]}